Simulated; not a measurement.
{"what": "Modifying a surface, as before an etch: OH replaced by Br, on GaN(0001), with OH on three in four of the top Ga atoms and H₂O on the rest", "coverage": "1 exchange in the cell, which is 1.0 per nm², or 1/12 for each (1×1) cell of the unreconstructed face", "series": "The coverage changes, through 1, 3, 6 and 9 in the cell.", "method": "Plane-wave PAW DFT in our DFT code, with a smooth cutoff centred on 570 eV, a Γ-centred 2×2 mesh, a dipole correction, and Gaussian smearing of 0.02 eV, extrapolated to zero. Slabs and gases were relaxed in r²SCAN+rVV10. RPBE, rev-vdW-DF2 and HSE06 are single points on the r²SCAN+rVV10 structures and lattice, and of those only rev-vdW-DF2 has dispersion. The cell keeps the untreated lattice, so a modified layer can be strained. Energies have no zero-point, thermal or spin–orbit terms, and none is a barrier. Each slab's energy had a search for lower electronic states, spin-polarised ones included (a lighter one in HSE06). Each gas is the lowest of a few shapes, in each functional's own lowest spin, which needn't be the measured ground state.", "starting_surface": "Ga₄₈H₂₄N₄₈O₁₂, over 104.9 Å². The slab was cut from the bulk crystal, with 4 bilayers, and H on three in four of the back's N atoms, which fills its bands. The lowest 2 bilayers and those H are held. The top's arrangement is the lowest in DFT of several that annealing with the learned potential PET-MAD-S proposed. The slab is undoped, so the field of the crystal's spontaneous polarisation isn't screened by carriers.", "search": "Basin hopping with short anneals, on the learned potentials PET-MAD-XS and PET-MAD-S (1.6), which have no spin, tried 3,611 structures, with the added atoms on the surface, in its bonds and beneath it. The lowest structures at a neighbouring coverage (after a further search) and with other added elements were also tried here, first on a learned potential. The surface's own atoms could move, but none was added or lost beyond the exchange, which fixes only the net composition. A structure didn't count if a molecule had come off (but for a hydride that hydrogen bonds hold), if two like added atoms had bonded, if one lay among the held atoms, or if it stood over 6 Å above the starting top. DFT calculated 15 of them and relaxed 13, with PET-MAD-S choosing the optimiser's steps. The lowest in this cell needn't be the real surface's form, nor one that it can reach.", "known_errors": "This surface's values haven't been checked against measurements. On elemental metals, r²SCAN+rVV10 overbound 14 measured adatoms by a mean 12% of their bonds (0.41 eV), and RPBE erred by 5%. Against nine measured enthalpies of reactions among main-group gases, the bare electronic energies were off by a mean 2% (0.16 eV) in r²SCAN+rVV10, 8% in RPBE, 5% in rev-vdW-DF2 and 2% in HSE06. Against four of tungsten's fluorides, which also lack spin–orbit coupling, r²SCAN+rVV10 overbound by a mean 7% (0.9 eV). Removal energies haven't been checked against measurements, and aren't etch rates. They can jump by several eV between coverages, with how well the hole heals. Of about 1,600 whose remaining atoms another calculation also reached, a fifth were over 10% lower with the rest in its lowest known form. RPBE's removal energies can be far below the others'. In one test each on Si, TiN and HfO₂, relaxing the slabs in RPBE at its own volume raised them by 1, 5 and 19% (up to 0.65 eV), which closed under a fifth of that difference. A second search, twice as hard and from another seed, ended over 0.05 eV a cell above or below the first in 3 of 78 plain overlayers, and in 33 of 76 rebuilt layers. Those 33 differed by a median 3% of the mean reaction energy (0.04 eV), and four by over 10%. On the same structures and one k-point, VASP differed from our DFT code by a mean 0.7% in both 173 reaction energies (0.01 eV) and 100 removal energies (0.03 eV).", "lowest_structure_in_r²SCAN+rVV10": "The added atoms lie on the surface, and break none of its back bonds.", "reaction_energies_eV (negative is downhill)": [{"reaction": "OH(surface) + HBr(g) → Br(surface) + H₂O(g)", "mean_from_the_starting_surface": {"r²SCAN+rVV10": -0.77, "RPBE": -0.5, "rev-vdW-DF2": -0.7, "HSE06": -0.7}, "methods_on_its_sign": "they agree"}, {"reaction": "OH(surface) + 1/2 Br₂(g) → Br(surface) + 1/2 O₂(g) + 1/2 H₂(g)", "mean_from_the_starting_surface": {"r²SCAN+rVV10": 1.2, "RPBE": 1.38, "rev-vdW-DF2": 1.28, "HSE06": 1.38}, "methods_on_its_sign": "they agree"}], "the_modified_layer": {"about": "All in r²SCAN+rVV10, as means over each group. For the surface's own atoms, two numbers are the values before and after the modification. Bonds are judged by distance. A back bond joins two of the starting surface's atoms, other than H and terminal groups, and counts as broken once it's 25% longer or another atom has gone into it. ICOHP (more negative for a stronger covalent bond, and not a bond energy) and the bond order ICOBI come from our DFT code's own, still provisional projection, and compare only between bonds of the same elements. Bader's charges are left out where their basins are in doubt. Löwdin's depend on the projection, and show only trends.", "added_atoms": [{"atoms": "1 Br, bonded to 1 Ga", "height_over_those_Å": 2.36, "Bader_charge_e": -0.58, "Löwdin_charge_e": -0.23, "Br–Ga": {"length_Å": 2.36, "ICOHP_eV": -5.82, "ICOBI": 0.8}}], "lowest_and_highest_added_atom_over_the_starting_top_Å": [0.03, 0.03], "mean_distance_to_the_nearest_like_added_atom_Å": {"Br": 11.01}, "the_surface's_atoms": [{"atoms": "1 Ga, bonded to 1 Br of the added atoms", "rise_Å": 0.0, "Bader_charge_e": [1.74, 1.6], "change_of_Löwdin_charge_e": -0.19, "back_bonds_an_atom": {"before": 3.0, "kept": 3.0}, "kept_back_bonds": {"to": "N", "length_Å": [1.95, 1.944], "ICOHP_eV": [-5.61, -5.64], "ICOBI": [0.655, 0.676]}}], "broken_back_bonds_in_the_cell": 0}, "levels_eV": {"about": "The edges are the highest filled and lowest empty levels on the mesh, from the vacuum over the top face. The whole slab's are often states of its untreated back, so the upper half's take only levels with a third or more of their weight above about the starting slab's middle, and can jump by 1 eV or more as a level crosses that share. They are a thin slab's, which may be surface states, and aren't the bulk's ionisation energy or electron affinity.", "edges": {"r²SCAN+rVV10": {"before": {"whole_slab": [-6.54, -3.9], "upper_half": [-6.54, -3.06]}, "after": {"whole_slab": [-6.66, -4.01], "upper_half": [-6.66, -3.17]}}, "HSE06": {"before": {"whole_slab": [-7.14, -3.73], "upper_half": [-7.14, -2.93]}, "after": {"whole_slab": [-7.25, -3.83], "upper_half": [-7.25, -3.04]}}}, "rise_of_the_vacuum_level_over_the_held_atoms'_potential": {"r²SCAN+rVV10": 0.12, "RPBE": 0.11, "rev-vdW-DF2": 0.1, "HSE06": 0.11}}, "other_structures": {"others_that_r²SCAN+rVV10_relaxed_to_within_0.01_to_0.2_eV_a_cell": 5}, "structure": {"about": "Relaxed in r²SCAN+rVV10, in Cartesian Å, and without its 81 deepest atoms.", "cell": [[11.006, 0.0, 0.0], [-5.503, 9.531, 0.0], [0.0, 0.0, 31.0]], "added": ["Br 7.36 0.03 13.76"], "others": ["H 7.03 2.88 13.74", "H -1.31 4.53 13.71", "H 9.71 2.01 13.70", "H 4.44 0.91 13.67", "H 4.22 8.54 13.65", "H 1.46 5.66 13.64", "H -1.24 7.21 13.61", "H 7.40 5.31 13.45", "H 1.02 2.41 13.45", "H 3.76 5.51 13.43", "H 2.71 2.34 13.42", "H -2.89 8.66 13.40", "H -4.57 8.74 13.39", "H 5.43 5.66 13.39", "O 1.88 2.89 13.22", "O 4.63 5.06 13.20", "O 7.64 3.39 13.20", "O -3.70 9.24 13.20", "O 4.21 1.72 13.19", "O -0.71 5.08 13.19", "O 7.04 6.18 13.19", "O -1.37 8.07 13.19", "O -0.51 1.79 13.18", "O 2.22 6.04 13.18", "O 4.94 8.11 13.17", "Ga 1.83 9.53 11.40", "Ga 1.86 6.33 11.40", "Ga -0.92 4.78 11.39", "Ga -0.96 7.93 11.39", "Ga 7.36 3.18 11.39", "Ga 4.56 1.60 11.39", "Ga -0.90 1.61 11.39", "Ga 7.33 6.33 11.38", "Ga 4.61 7.97 11.37", "Ga 1.83 3.17 11.31", "Ga 4.60 4.80 11.29", "Ga -3.66 9.50 11.28", "N 0.90 7.92 10.80", "N 6.41 1.59 10.78", "N 9.16 0.03 10.75", "N 3.67 3.20 10.75", "N -1.82 3.19 10.73", "N 0.92 4.76 10.73", "N -1.85 6.35 10.72", "N 0.93 1.57 10.71", "N 3.67 0.01 10.71", "N 3.68 6.39 10.71", "N 6.42 4.74 10.70", "N 6.43 7.92 10.69"]}, "second_search": {"method": "A random sample of series was searched again, twice as hard and from another seed, with the same DFT. The rest of this record is the first search's.", "lowest_structure_in_r²SCAN+rVV10": "The added atoms lie on the surface, and break none of its back bonds.", "mean_energy_of OH(surface) + HBr(g) → Br(surface) + H₂O(g), eV": {"r²SCAN+rVV10": -0.77, "RPBE": -0.5, "rev-vdW-DF2": -0.7}, "rise_of_the_vacuum_level_eV": {"r²SCAN+rVV10": 0.12, "RPBE": 0.11, "rev-vdW-DF2": 0.1}}, "run_times": ["r²SCAN+rVV10 relaxation of the starting surface in our DFT code, with other functionals' single points (132 atoms): 542 s on 16 vCPUs (AMD EPYC).", "r²SCAN+rVV10 relaxations of a gas in our DFT code, with other functionals' single points, 5 runs (2 to 3 atoms): 29 to 800 s each on 8 vCPUs (AMD EPYC).", "r²SCAN+rVV10 relaxations with the treatment undone, in our DFT code (132 atoms): 587 s on 16 vCPUs (AMD EPYC 9755).", "HSE06 single points in our DFT code, from r²SCAN+rVV10's states (132 atoms): 793 s on 32 vCPUs (AMD EPYC).", "basin hopping on the learned potentials PET-MAD-XS and PET-MAD-S (1.6), 5 runs (131 atoms): 1,422 to 4,298 s each on 16 vCPUs (AMD EPYC, Intel Xeon).", "r²SCAN+rVV10 relaxations of a coverage's candidates in our DFT code, with other functionals' single points, 2 runs (131 atoms): 4,851 to 8,292 s each on 16 vCPUs (Intel Xeon).", "relaxations with a learned potential, and not DFT, 2 runs (131 atoms): 1 to 3 s each on one shared H100.", "a look for atoms to remove, on the learned potential PET-MAD-S (1.6): 6 s on 16 vCPUs (Intel Xeon).", "HSE06 single points in our DFT code, from r²SCAN+rVV10's states (131 atoms): 41 s on one H100."]}